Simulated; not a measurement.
{"formula": "Fe2Pd6Zn", "space_group": "Fmmm", "property": "Bader charges", "method": {"name": "r²SCAN, with Bader's analysis of the density", "program": "our DFT code", "known_error": "In our tests on over 100 crystals, our DFT code's and VASP's mean charges of an element differed by 0.01 e in the median, and by about 0.3 e at most, in perchlorates, where our DFT code's match a calculation with all the electrons."}, "notes": ["A Bader charge is not an oxidation state: in a salt it's usually smaller, and in an alloy it also counts how the atoms share the space.", "Our own script averages the atoms' charges, and gives any maximum of the density on a bond between two like atoms of a non-metal or metalloid to those atoms.", "Electrons between the atoms, as in an electride, count as an atom's unless the density has a maximum there.", "The remaining notes are on the crystal's structure and ground state.", "r²SCAN puts the magnetic metals Cr, Fe and Co too low in energy beside many of their compounds, so one that has been made can seem unstable, most of all where that element is among its competing phases.", "r²SCAN can give a metal moments that are too large, or that the real one lacks, and can choose the wrong order."], "structure": {"cell": {"a": 4.086, "b": 10.292, "c": 12.25}, "sites": [["Fe", "8i", 0, 0, 0.3356], ["Pd", "8h", 0, 0.3438, 0], ["Pd", "16m", 0, 0.1534, 0.168], ["Zn", "4a", 0, 0, 0]], "relaxed_in": "r²SCAN", "starting_structure": "a calculated one from the Alexandria database"}, "values": {"mean_charges_e": {"Fe": 0.8, "Pd": -0.35, "Zn": 0.47}, "mean_basin_volumes_Å3": {"Fe": 10.3, "Pd": 16.2, "Zn": 10.8}}, "ground_state": {"method": "r²SCAN", "program": "our DFT code", "energy_above_hull_meV_per_atom": 16, "magnetic_order": "antiferromagnetic"}, "run_times": {"this_property": ["Our DFT code, r²SCAN single point with Bader charges (18 atoms, 384 k-points, spin-polarised): 67 s on 16 vCPUs (AMD EPYC)."]}}